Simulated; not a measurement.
{"reaction": "GaMe2Cl + HF → GaMe2F + HCl", "what": "Exchange of Cl in chlorodimethylgallium with HF, in the gas", "ligands": {"Me": "methyl"}, "about": "Each species is calculated as one uncharged molecule in vacuum, in its lowest form found, whatever its form in a real solid, liquid or vapour. Molecules are chosen to fill series, and some have never been made.", "series": ["Exchange of Cl in MMe2Cl with HF, in the gas", "Exchange of X in GaMe2X with HF, in the gas", "Exchange of Cl in GaMe2Cl with a co-reactant, in the gas"], "method": {"program": "The DFT code, in Gaussian basis sets, with all electrons and scalar relativity (X2C).", "structures": "Shapes, conformers and spins were searched with the learned potential OrbMol-v2. The lowest few of each spin were then relaxed in PBE0-D3(BJ), which also gave the harmonic vibrations. That used x2c-TZVPPall on C and H, and the energies' basis on other atoms.", "energies": "Single points on those structures, each with a search for lower electronic states, in x2c-TZVPPall (quadruple zeta from K on) with added diffuse functions, and with no counterpoise correction. Open shells are unrestricted, and so is a singlet where that lowers it. Each species has the spin that is lowest in ωB97M-V, which is the main method. ωB97M(2) is a double hybrid.", "CCSD(T)": "On restricted Hartree–Fock orbitals, in x2c-TZVPPall, plus MP2's change on going to x2c-QZVPPall with added diffuse functions. Hf to Hg instead have cc-pwCVTZ-PP and cc-pwCVQZ-PP, with core potentials. The valence is correlated, with any shells just under it, and the rest is frozen. It isn't extrapolated to a complete basis.", "thermal_terms": "An ideal gas at 1 bar, of rigid rotors with PBE0-D3(BJ)'s unscaled harmonic vibrations. The entropy of modes under about 100 cm⁻¹ is damped by Grimme's formula. Only one conformer counts, so entropies and free energies of floppy molecules are rough. All the methods share these terms, and the spin–orbit shift.", "charges_and_bond_orders": "Intrinsic charges and spin populations come from the DFT code's own form of intrinsic atomic orbitals, and bond orders are Wiberg–Mayer indices in similar orbitals.", "spin_orbit_coupling": "Only degenerate radicals' first-order lowering is counted, from their PBE0 orbitals, or for a free atom from the DFT code's built-in PBE atom."}, "check_against_measurements": "On 30 measured exchange enthalpies (nearly all the mean, per ligand, of replacing all of a centre's halides, methyls or hydrides with HF or water), ωB97M-V is off by a mean of 5 kJ/mol (11%), and passes the marks that were set beforehand. Its changes between like molecules are 19% off, and 58 of the 58 clear ones have the right sign. The other methods' mean errors are PBE0-D3(BJ) 15% on 32, r²SCAN-D4 10% on 32, ωB97M(2) 9.7%, CCSD(T) 7.6%. Cases that the two ωB97M functionals were probably fitted to don't count for those.", "check_of_the_search": "Of 139 random reactions that were searched again, with 2.5 times the effort and other random starts, 0 of 263 species and 2 of 32 saddles came out over 4 kJ/mol lower. The largest fall in a barrier was 41 kJ/mol (13%). The reaction enthalpies moved by a mean of 0.1 kJ/mol (0.04%). That leaves out 1 whose repeat hadn't ended.", "products_less_reactants": {"enthalpy_at_298_K_kJ_per_mol": {"ωB97M-V": 25.0, "PBE0-D3(BJ)": 30.5, "r²SCAN-D4": 23.0, "ωB97M(2)": 24.4, "CCSD(T)": 27.7}, "agreement": "The 5 values agree on its sign. They span 7 kJ/mol, or 30% of ωB97M-V's.", "its_parts_kJ_per_mol": {"ωB97M-V electronic energy": 30.7, "spin–orbit shift": 0.0, "PBE0-D3(BJ) zero-point energy": -5.2, "heating to 298 K": -0.6}, "PBE0-D3(BJ)_entropy_at_298_K_J_per_mol_K": 5, "ωB97M-V_Gibbs_energy_at_1_bar_kJ_per_mol": {"298 K": 23, "500 K": 22, "700 K": 21}, "D3(BJ)_dispersion's_part_of_PBE0's_value_kJ_per_mol": 3.1}, "barrier": {"path": "One step, in the reactant's spin, in which one molecule of the co-reactant binds to the centre, and passes a hydrogen to the leaving ligand's donor atom. No other mechanism was searched, and one may be faster. Any complex of the two reactants isn't calculated here. Where a Lewis acid meets a base such as NH3 or H2O, the barrier from their complex can be higher by 100 kJ/mol or more.", "search": "It's the lowest found in 16 tries with the learned potential OrbMol-v2, refined in PBE0-D3(BJ). It was followed downhill to both sides in PBE0-D3(BJ) too.", "check_against_measurements": "This kind of step is unchecked, as the check had no such case. A check on 9 measured activation energies (of β-hydride elimination from alkyls of B, Al and Ga, and of the decay of SiH4, Si2H6 and GeH4) missed its marks, as only 5 gave a saddle in PBE0. With ωB97M-V added for such saddles, 9 of the same cases give one, and ωB97M-V is off by a mean of 10 kJ/mol (6.3%), and most on Si2H6, whose saddle lies under its products. Its changes between like molecules are 83% off, and too few are clear for a verdict.", "notes": ["The saddle lies below the separate reactants, which first bind to each other.", "In enthalpy the saddle lies below the separate products, so parting those takes more than this barrier."], "from_the_separate_reactants_to_the_saddle_without_tunnelling": {"enthalpy_at_298_K_kJ_per_mol": {"ωB97M-V": -5.4, "PBE0-D3(BJ)": -5.4, "r²SCAN-D4": -18.4, "ωB97M(2)": -3.4, "CCSD(T)": 1.1}, "agreement": "The 5 values leave its sign open, as at least one is within 4 kJ/mol of zero. They span 20 kJ/mol, or 360% of ωB97M-V's.", "its_parts_kJ_per_mol": {"ωB97M-V electronic energy": 0.8, "spin–orbit shift": 0.0, "PBE0-D3(BJ) zero-point energy": -1.0, "heating to 298 K": -5.2}, "PBE0-D3(BJ)_entropy_at_298_K_J_per_mol_K": -140, "ωB97M-V_Gibbs_energy_at_1_bar_kJ_per_mol": {"298 K": 36, "500 K": 66, "700 K": 95}, "D3(BJ)_dispersion's_part_of_PBE0's_value_kJ_per_mol": -4.3}, "saddle_in_PBE0-D3(BJ)": {"imaginary_wavenumber_cm⁻¹": 116, "breaking": [{"bond": "F–H", "length_Å": 1.443, "order": 0.17}, {"bond": "Ga–Cl", "length_Å": 2.701, "order": 0.28}], "forming": [{"bond": "Cl–H", "length_Å": 1.374, "order": 0.71}, {"bond": "Ga–F", "length_Å": 1.871, "order": 0.47}], "moving_hydrogen's_intrinsic_charge_e": 0.3, "centre's_intrinsic_charge_e": 1.07, "atoms_Å": "Ga 0.000 0.000 0.000; C 0.865 -0.209 -1.718; H 0.241 0.225 -2.498; H 1.840 0.277 -1.726; H 1.009 -1.270 -1.936; C 0.418 -0.158 1.882; H 0.502 -1.211 2.159; H -0.376 0.296 2.474; H 1.363 0.333 2.115; Cl -1.046 2.485 -0.166; F -1.854 -0.100 -0.229; H -1.807 1.343 -0.244"}}, "rates": {"method": "Transition-state theory for this one path, with no tunnelling or recrossing, for a free precursor molecule in 100 Pa of the co-reactant. It's capped where the step or its reverse would outrun the collisions of hard spheres 5 Å across. Where the two bind by over about 90 kJ/mol, most of the precursor can be held as their complex, and reacts more slowly than this. It's the forward rate alone, in the high-pressure limit, so a small molecule at a reactor's pressure can be far slower, and a surface far faster. The rates aren't checked against measurements, and an error of 10 kJ/mol changes one 8-fold at 300 °C. The methods share their entropies, whose error can be tenfold too, and isn't in the spread.", "200 °C": {"log10_of_the_rate_per_s": {"ωB97M-V": 3.2, "PBE0-D3(BJ)": 3.2, "r²SCAN-D4": 4.6, "ωB97M(2)": 2.9, "CCSD(T)": 2.4}, "spread_across_methods_in_powers_of_ten": 2.2, "in_ωB97M-V": {"set_by": "the saddle", "ΔH_kJ_per_mol": -6, "log10_of_the_prefactor_of_exp(−ΔH/RT)_per_s": 2.5}}, "300 °C": {"log10_of_the_rate_per_s": {"ωB97M-V": 3.1, "PBE0-D3(BJ)": 3.1, "r²SCAN-D4": 4.3, "ωB97M(2)": 2.9, "CCSD(T)": 2.5}, "spread_across_methods_in_powers_of_ten": 1.8, "in_ωB97M-V": {"set_by": "the saddle", "ΔH_kJ_per_mol": -6, "log10_of_the_prefactor_of_exp(−ΔH/RT)_per_s": 2.5}}, "400 °C": {"log10_of_the_rate_per_s": {"ωB97M-V": 3.1, "PBE0-D3(BJ)": 3.1, "r²SCAN-D4": 4.1, "ωB97M(2)": 2.9, "CCSD(T)": 2.5}, "spread_across_methods_in_powers_of_ten": 1.5, "in_ωB97M-V": {"set_by": "the saddle", "ΔH_kJ_per_mol": -6, "log10_of_the_prefactor_of_exp(−ΔH/RT)_per_s": 2.6}}}, "species": [{"species": "GaMe2Cl", "name": "chlorodimethylgallium", "formula": "C2H6ClGa", "spin": "singlet", "starts_relaxed": {"by the learned potential": 16, "by DFT, until clearly higher": 1}, "in_PBE0-D3(BJ)": {"bonds_to_the_centre": [{"ligand": "Me", "count": 2, "distances_Å": {"Ga–C": 1.942}, "bond_order": 0.88, "relaxed_force_constant_N_per_m": 244, "ligand's_intrinsic_charge_e": -0.28}, {"ligand": "Cl", "count": 1, "distances_Å": {"Ga–Cl": 2.169}, "bond_order": 0.94, "relaxed_force_constant_N_per_m": 205, "ligand's_intrinsic_charge_e": -0.37}], "angles_degrees": {"C–Ga–C": [133], "C–Ga–Cl": [113]}, "centre's_charge_e": {"intrinsic": 0.92, "Bader": 1.39}, "dipole_moment_D": 2.95, "highest_filled_level_eV": -7.84, "orbital_gap_eV": 6.94, "zero_point_energy_kJ_per_mol": 191.0, "entropy_at_298_K_J_per_mol_K": 356, "strongest_harmonic_infrared_bands_[cm⁻¹,km/mol]": [[383, 60], [619, 42], [750, 32], [786, 71], [1230, 17]], "atoms_Å": "Ga 0.000 0.000 0.000; C 0.459 -0.712 -1.748; H -0.442 -0.772 -2.360; H 1.148 -0.028 -2.246; H 0.916 -1.699 -1.684; C 0.182 -0.686 1.807; H 0.639 -1.675 1.826; H -0.803 -0.737 2.275; H 0.790 0.001 2.398; Cl -0.910 1.967 -0.086"}}, {"species": "HF", "name": "hydrogen fluoride", "formula": "HF", "smiles": "F", "spin": "singlet"}, {"species": "GaMe2F", "name": "fluorodimethylgallium", "formula": "C2H6FGa", "spin": "singlet", "starts_relaxed": {"by the learned potential": 16, "by DFT, until clearly higher": 1}, "in_PBE0-D3(BJ)": {"bonds_to_the_centre": [{"ligand": "Me", "count": 2, "distances_Å": {"Ga–C": 1.941}, "bond_order": 0.88, "relaxed_force_constant_N_per_m": 244, "ligand's_intrinsic_charge_e": -0.29}, {"ligand": "F", "count": 1, "distances_Å": {"Ga–F": 1.77}, "bond_order": 0.67, "relaxed_force_constant_N_per_m": 357, "ligand's_intrinsic_charge_e": -0.59}], "angles_degrees": {"C–Ga–C": [136], "C–Ga–F": [112]}, "centre's_charge_e": {"intrinsic": 1.16, "Bader": 1.51}, "dipole_moment_D": 2.9, "highest_filled_level_eV": -8.04, "orbital_gap_eV": 7.39, "zero_point_energy_kJ_per_mol": 192.8, "entropy_at_298_K_J_per_mol_K": 348, "strongest_harmonic_infrared_bands_[cm⁻¹,km/mol]": [[184, 20], [622, 50], [641, 99], [751, 44], [784, 50]], "atoms_Å": "Ga 0.000 0.000 0.000; C 0.562 -1.839 0.264; H 1.650 -1.896 0.188; H 0.254 -2.236 1.230; H 0.146 -2.464 -0.529; C -0.900 1.354 1.059; H -0.329 2.283 1.028; H -1.034 1.049 2.097; H -1.881 1.556 0.623; F 0.406 0.589 -1.619"}}, {"species": "HCl", "name": "hydrogen chloride", "formula": "HCl", "smiles": "Cl", "spin": "singlet"}], "run_times": ["search over shapes, conformers and spins, with the learned potential OrbMol-v2, 4 runs (2 to 10 atoms): 9 to 26 s each on 4 vCPUs (AMD EPYC).", "PBE0-D3(BJ) relaxations and vibrations, in the DFT code, 4 runs (2 to 10 atoms): 4 to 94 s each on 4 vCPUs (AMD EPYC).", "single points in four functionals, with PBE0's charges and bond orders, in the DFT code, 5 runs (2 to 12 atoms): 8 to 71 s each on 4 vCPUs (AMD EPYC).", "CCSD(T) in a triple-zeta basis, and MP2 in a quadruple-zeta one, in the DFT code, 2 runs (10 atoms): 33 to 34 s each on 8 vCPUs (AMD EPYC).", "CCSD(T) in a triple-zeta basis, and MP2 in a quadruple-zeta one, in the DFT code, 2 runs (2 atoms): 3 s each on 4 vCPUs (AMD EPYC).", "search for the saddle point, with the learned potential OrbMol-v2 (12 atoms): 175 s on 4 vCPUs (AMD EPYC).", "PBE0-D3(BJ) saddle search and vibrations, in the DFT code (12 atoms): 229 s on 4 vCPUs (AMD EPYC).", "CCSD(T) in a triple-zeta basis, and MP2 in a quadruple-zeta one, in the DFT code (12 atoms): 44 s on 16 vCPUs (AMD EPYC)."]}